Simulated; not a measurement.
{"material": "amorphous Hf₀.₅Sr₀.₅O₁.₂₉N₀.₁₄ on GaN", "family": "amorphous insulators on GaN and silicon carbide", "design": {"channel": "GaN", "host": "Hf", "guest": "Sr", "share": 0.5, "nitrogen": 0.1}, "what": "one periodic stack of amorphous Hf₀.₅Sr₀.₅O₁.₂₉N₀.₁₄ and GaN(0001), with two interfaces", "formula": "Ga120Hf22Sr22H18N128O63", "method": "Quenched from the melt with the learned potential PET-MAD, and partly relaxed in r²SCAN with the channel's inner planes held. The barriers use this stack's line-up, HSE06 edges for the channel, and dielectric-dependent PBE0 edges for the vibrating glass. The channel is two mirrored halves, whose backs are capped with hydrogen and face each other across a gap.", "check_against_measurements": {"summary": "Barriers for holes were compared with 18 photoemission values from three groups, mostly of simple oxides on GaN. A change of insulator within one group's values was 0.63 eV off, against 1.03 eV for predicting no change, but among the metal oxides alone it was hardly better than predicting no change. Barriers for electrons failed the same check (1.6 eV off, no better than no change), and oxynitrides, the interface's own dipole and the other properties are unchecked.", "properties": {"barrier for holes": {"bar": "missed, with an error in a change of 0.63 eV, where 0.5 was allowed and predicting no change gives 1.03", "least_change_taken_as_resolved": "0.65 eV"}}, "failed": {"barrier for electrons": "an error in a change of 1.63 eV, against a bar of 0.50 and 1.60 for predicting no change"}}, "known_limit": "Against 12 measured cases on GaN and SiC, ten of this method's conduction edges were within about 0.8 eV, as often high as low. MgO's was about 3 eV too low, and that of an oxide of Al and Ti 1.5 eV too high. So a change in the barrier for electrons between insulators was no better than predicting none.", "caveats": ["By our own rule, a cell is partly crystallised if its cations' strongest Bragg peak is over half a perfect crystal's. Glassy ones have 0.15 to 0.4 of it, and some lie between.", "The hybrid's gaps of these glasses can miss those of real films by about 2 eV either way. Silica's is 9.9 eV against a measured 8.9 (Afanas'ev and Stesmans, 2000), and MgO's barriers on GaN are 2.3 eV for holes and 0.1 for electrons, against a measured 1.2 and 2.8 (Supardan and colleagues, 2019)."], "against_photoemission": "This very pair wasn't compared. In the check's HfO₂ on GaN, the barrier for holes is 0.31 eV above the median of 2 series of measurements (whose values span 1.3 eV). Nitrogen moves the valence edge, and this design may miss by another amount.", "quench_ps": 13.8, "partly_crystallised": false, "strongest_bragg_peak_of_the_cations": 0.22, "barriers_ev": {"electrons": 1.995, "holes": -0.426}, "r2scan_gap_at_one_k_point_ev": 1.044, "largest_force_left_ev_angstrom": 0.282, "structure_from_learned_potential": {"lattice_angstrom": [[9.567, 5.524, 0.0], [-9.567, 5.524, 0.0], [0.0, 0.0, 48.686]], "sites_fractional": [["Ga", 0.0044, 0.5041, 0.5774], ["Ga", 0.17, 0.8362, 0.5795], ["Ga", 0.9885, 0.994, 0.5807], ["Ga", 0.1658, 0.3408, 0.5795], ["Ga", 0.3302, 0.6658, 0.5769], ["Ga", 0.3324, 0.175, 0.5802], ["Ga", 0.4967, 0.5017, 0.5739], ["Ga", 0.6625, 0.8347, 0.5755], ["Ga", 0.4998, 0.0019, 0.5679], ["Ga", 0.6584, 0.3278, 0.5751], ["Ga", 0.831, 0.6659, 0.5687], ["Ga", 0.8359, 0.1664, 0.5767], ["N", 0.1673, 0.6716, 0.5633], ["N", 0.3336, 0.0076, 0.5642], ["N", 0.1594, 0.1651, 0.5667], ["N", 0.3301, 0.5006, 0.5625], ["N", 0.4952, 0.8321, 0.562], ["N", 0.4955, 0.3339, 0.5623], ["N", 0.666, 0.6699, 0.5619], ["N", 0.8305, 0.998, 0.5629], ["N", 0.6698, 0.1671, 0.5619], ["N", 0.8309, 0.4971, 0.5638], ["N", 0.0003, 0.8346, 0.5644], ["N", 0.9989, 0.3354, 0.5636], ["Ga", 0.167, 0.6676, 0.5235], ["Ga", 0.3308, 0.0014, 0.523], ["Ga", 0.1654, 0.167, 0.5251], ["Ga", 0.3314, 0.4992, 0.5229], ["Ga", 0.4989, 0.8309, 0.5218], ["Ga", 0.4983, 0.3323, 0.5228], ["Ga", 0.6651, 0.667, 0.5216], ["Ga", 0.8341, 0.0002, 0.5233], ["Ga", 0.6695, 0.1682, 0.5218], ["Ga", 0.8338, 0.4979, 0.5225], ["Ga", 0.0026, 0.8365, 0.5231], ["Ga", 0.0009, 0.3337, 0.5236], ["N", 0.0, 0.5, 0.5098], ["N", 0.1667, 0.8333, 0.5098], ["N", 0.0, 0.0, 0.5098], ["N", 0.1667, 0.3333, 0.5098], ["N", 0.3333, 0.6667, 0.5098], ["N", 0.3333, 0.1667, 0.5098], ["N", 0.5, 0.5, 0.5098], ["N", 0.6667, 0.8333, 0.5098], ["N", 0.5, 0.0, 0.5098], ["N", 0.6667, 0.3333, 0.5098], ["N", 0.8333, 0.6667, 0.5098], ["N", 0.8333, 0.1667, 0.5098], ["Ga", 0.0, 0.5, 0.4696], ["Ga", 0.1667, 0.8333, 0.4696], ["Ga", 0.0, 0.0, 0.4696], ["Ga", 0.1667, 0.3333, 0.4696], ["Ga", 0.3333, 0.6667, 0.4696], ["Ga", 0.3333, 0.1667, 0.4696], ["Ga", 0.5, 0.5, 0.4696], ["Ga", 0.6667, 0.8333, 0.4696], ["Ga", 0.5, 0.0, 0.4696], ["Ga", 0.6667, 0.3333, 0.4696], ["Ga", 0.8333, 0.6667, 0.4696], ["Ga", 0.8333, 0.1667, 0.4696], ["N", 0.1667, 0.6667, 0.4565], ["N", 0.3333, 1.0, 0.4565], ["N", 0.1667, 0.1667, 0.4565], ["N", 0.3333, 0.5, 0.4565], ["N", 0.5, 0.8333, 0.4565], ["N", 0.5, 0.3333, 0.4565], ["N", 0.6667, 0.6667, 0.4565], ["N", 0.8333, 1.0, 0.4565], ["N", 0.6667, 0.1667, 0.4565], ["N", 0.8333, 0.5, 0.4565], ["N", 0.0, 0.8333, 0.4565], ["N", 1.0, 0.3333, 0.4565], ["Ga", 0.1667, 0.6667, 0.4163], ["Ga", 0.3333, 1.0, 0.4163], ["Ga", 0.1667, 0.1667, 0.4163], ["Ga", 0.3333, 0.5, 0.4163], ["Ga", 0.5, 0.8333, 0.4163], ["Ga", 0.5, 0.3333, 0.4163], ["Ga", 0.6667, 0.6667, 0.4163], ["Ga", 0.8333, 1.0, 0.4163], ["Ga", 0.6667, 0.1667, 0.4163], ["Ga", 0.8333, 0.5, 0.4163], ["Ga", 0.0, 0.8333, 0.4163], ["Ga", 1.0, 0.3333, 0.4163], ["N", 0.0, 0.5, 0.4031], ["N", 0.1667, 0.8333, 0.4031], ["N", 0.0, 0.0, 0.4031], ["N", 0.1667, 0.3333, 0.4031], ["N", 0.3333, 0.6667, 0.4031], ["N", 0.3333, 0.1667, 0.4031], ["N", 0.5, 0.5, 0.4031], ["N", 0.6667, 0.8333, 0.4031], ["N", 0.5, 0.0, 0.4031], ["N", 0.6667, 0.3333, 0.4031], ["N", 0.8333, 0.6667, 0.4031], ["N", 0.8333, 0.1667, 0.4031], ["Ga", 0.0, 0.5, 0.3629], ["Ga", 0.1667, 0.8333, 0.3629], ["Ga", 0.0, 0.0, 0.3629], ["Ga", 0.1667, 0.3333, 0.3629], ["Ga", 0.3333, 0.6667, 0.3629], ["Ga", 0.3333, 0.1667, 0.3629], ["Ga", 0.5, 0.5, 0.3629], ["Ga", 0.6667, 0.8333, 0.3629], ["Ga", 0.5, 0.0, 0.3629], ["Ga", 0.6667, 0.3333, 0.3629], ["Ga", 0.8333, 0.6667, 0.3629], ["Ga", 0.8333, 0.1667, 0.3629], ["N", 0.1667, 0.6667, 0.3498], ["N", 0.3333, 1.0, 0.3498], ["N", 0.1667, 0.1667, 0.3498], ["N", 0.3333, 0.5, 0.3498], ["N", 0.5, 0.8333, 0.3498], ["N", 0.5, 0.3333, 0.3498], ["N", 0.6667, 0.6667, 0.3498], ["N", 0.8333, 1.0, 0.3498], ["N", 0.6667, 0.1667, 0.3498], ["N", 0.8333, 0.5, 0.3498], ["N", 0.0, 0.8333, 0.3498], ["N", 1.0, 0.3333, 0.3498], ["H", 0.3333, 1.0, 0.3288], ["H", 0.1667, 0.1667, 0.3288], ["H", 0.3333, 0.5, 0.3288], ["H", 0.5, 0.8333, 0.3288], ["H", 0.6667, 0.6667, 0.3288], ["H", 0.6667, 0.1667, 0.3288], ["H", 0.8333, 0.5, 0.3288], ["H", 0.0, 0.8333, 0.3288], ["H", 1.0, 0.3333, 0.3288], ["Ga", 0.0, 0.5, 0.9979], ["Ga", 0.1694, 0.8416, 0.9961], ["Ga", 0.0034, 0.0182, 0.0015], ["Ga", 0.1461, 0.3065, 0.9989], ["Ga", 0.3288, 0.663, 0.0066], ["Ga", 0.3383, 0.1667, 0.9993], ["Ga", 0.4969, 0.4985, 0.997], ["Ga", 0.6647, 0.828, 0.9975], ["Ga", 0.5072, 0.0023, 0.0018], ["Ga", 0.6654, 0.3418, 0.0004], ["Ga", 0.8355, 0.6701, 0.999], ["Ga", 0.8332, 0.1636, 0.0112], ["N", 0.1643, 0.6714, 0.0117], ["N", 0.3372, 0.9992, 0.0126], ["N", 0.1771, 0.1669, 0.0155], ["N", 0.3202, 0.4889, 0.0105], ["N", 0.5003, 0.8293, 0.013], ["N", 0.4978, 0.3355, 0.0136], ["N", 0.6646, 0.6644, 0.0126], ["N", 0.8261, 0.9924, 0.0145], ["N", 0.6692, 0.1726, 0.0146], ["N", 0.8376, 0.5046, 0.0129], ["N", 0.0034, 0.8435, 0.0108], ["N", 0.9999, 0.3338, 0.0144], ["Ga", 0.1644, 0.668, 0.0533], ["Ga", 0.3324, 0.9999, 0.0528], ["Ga", 0.169, 0.167, 0.0544], ["Ga", 0.3327, 0.4964, 0.053], ["Ga", 0.5021, 0.8341, 0.054], ["Ga", 0.499, 0.3336, 0.0532], ["Ga", 0.6664, 0.6656, 0.0525], ["Ga", 0.8322, 0.9954, 0.055], ["Ga", 0.6645, 0.1682, 0.055], ["Ga", 0.8338, 0.5008, 0.0529], ["Ga", 0.0008, 0.8342, 0.0523], ["Ga", 0.0036, 0.3371, 0.0546], ["N", 0.0, 0.5, 0.0665], ["N", 0.1667, 0.8333, 0.0665], ["N", 0.0, 0.0, 0.0665], ["N", 0.1667, 0.3333, 0.0665], ["N", 0.3333, 0.6667, 0.0665], ["N", 0.3333, 0.1667, 0.0665], ["N", 0.5, 0.5, 0.0665], ["N", 0.6667, 0.8333, 0.0665], ["N", 0.5, 0.0, 0.0665], ["N", 0.6667, 0.3333, 0.0665], ["N", 0.8333, 0.6667, 0.0665], ["N", 0.8333, 0.1667, 0.0665], ["Ga", 0.0, 0.5, 0.1067], ["Ga", 0.1667, 0.8333, 0.1067], ["Ga", 0.0, 0.0, 0.1067], ["Ga", 0.1667, 0.3333, 0.1067], ["Ga", 0.3333, 0.6667, 0.1067], ["Ga", 0.3333, 0.1667, 0.1067], ["Ga", 0.5, 0.5, 0.1067], ["Ga", 0.6667, 0.8333, 0.1067], ["Ga", 0.5, 0.0, 0.1067], ["Ga", 0.6667, 0.3333, 0.1067], ["Ga", 0.8333, 0.6667, 0.1067], ["Ga", 0.8333, 0.1667, 0.1067], ["N", 0.1667, 0.6667, 0.1198], ["N", 0.3333, 1.0, 0.1198], ["N", 0.1667, 0.1667, 0.1198], ["N", 0.3333, 0.5, 0.1198], ["N", 0.5, 0.8333, 0.1198], ["N", 0.5, 0.3333, 0.1198], ["N", 0.6667, 0.6667, 0.1198], ["N", 0.8333, 1.0, 0.1198], ["N", 0.6667, 0.1667, 0.1198], ["N", 0.8333, 0.5, 0.1198], ["N", 0.0, 0.8333, 0.1198], ["N", 1.0, 0.3333, 0.1198], ["Ga", 0.1667, 0.6667, 0.16], ["Ga", 0.3333, 1.0, 0.16], ["Ga", 0.1667, 0.1667, 0.16], ["Ga", 0.3333, 0.5, 0.16], ["Ga", 0.5, 0.8333, 0.16], ["Ga", 0.5, 0.3333, 0.16], ["Ga", 0.6667, 0.6667, 0.16], ["Ga", 0.8333, 1.0, 0.16], ["Ga", 0.6667, 0.1667, 0.16], ["Ga", 0.8333, 0.5, 0.16], ["Ga", 0.0, 0.8333, 0.16], ["Ga", 1.0, 0.3333, 0.16], ["N", 0.0, 0.5, 0.1732], ["N", 0.1667, 0.8333, 0.1732], ["N", 0.0, 0.0, 0.1732], ["N", 0.1667, 0.3333, 0.1732], ["N", 0.3333, 0.6667, 0.1732], ["N", 0.3333, 0.1667, 0.1732], ["N", 0.5, 0.5, 0.1732], ["N", 0.6667, 0.8333, 0.1732], ["N", 0.5, 0.0, 0.1732], ["N", 0.6667, 0.3333, 0.1732], ["N", 0.8333, 0.6667, 0.1732], ["N", 0.8333, 0.1667, 0.1732], ["Ga", 0.0, 0.5, 0.2134], ["Ga", 0.1667, 0.8333, 0.2134], ["Ga", 0.0, 0.0, 0.2134], ["Ga", 0.1667, 0.3333, 0.2134], ["Ga", 0.3333, 0.6667, 0.2134], ["Ga", 0.3333, 0.1667, 0.2134], ["Ga", 0.5, 0.5, 0.2134], ["Ga", 0.6667, 0.8333, 0.2134], ["Ga", 0.5, 0.0, 0.2134], ["Ga", 0.6667, 0.3333, 0.2134], ["Ga", 0.8333, 0.6667, 0.2134], ["Ga", 0.8333, 0.1667, 0.2134], ["N", 0.1667, 0.6667, 0.2265], ["N", 0.3333, 1.0, 0.2265], ["N", 0.1667, 0.1667, 0.2265], ["N", 0.3333, 0.5, 0.2265], ["N", 0.5, 0.8333, 0.2265], ["N", 0.5, 0.3333, 0.2265], ["N", 0.6667, 0.6667, 0.2265], ["N", 0.8333, 1.0, 0.2265], ["N", 0.6667, 0.1667, 0.2265], ["N", 0.8333, 0.5, 0.2265], ["N", 0.0, 0.8333, 0.2265], ["N", 1.0, 0.3333, 0.2265], ["H", 0.3333, 1.0, 0.2475], ["H", 0.1667, 0.1667, 0.2475], ["H", 0.3333, 0.5, 0.2475], ["H", 0.5, 0.8333, 0.2475], ["H", 0.6667, 0.6667, 0.2475], ["H", 0.6667, 0.1667, 0.2475], ["H", 0.8333, 0.5, 0.2475], ["H", 0.0, 0.8333, 0.2475], ["H", 1.0, 0.3333, 0.2475], ["Hf", 0.1692, 0.5273, 0.642], ["Sr", 0.1247, 0.1668, 0.642], ["Sr", 0.8112, 0.1118, 0.8284], ["O", 0.0222, 0.187, 0.7253], ["Hf", 0.6825, 0.6663, 0.9397], ["O", 0.6547, 0.7753, 0.7252], ["Sr", 0.1339, 0.7545, 0.7666], ["Hf", 0.5535, 0.512, 0.8832], ["Hf", 0.9941, 0.5786, 0.7015], ["Sr", 0.8672, 0.3951, 0.7826], ["O", 0.1898, 0.8672, 0.958], ["O", 0.3717, 0.9242, 0.7756], ["O", 0.1692, 0.3715, 0.6167], ["O", 0.4589, 0.4689, 0.6636], ["O", 0.5486, 0.6627, 0.9063], ["N", 0.1524, 0.7179, 0.8188], ["Sr", 0.1035, 0.1409, 0.7676], ["O", 0.085, 0.2936, 0.8583], ["O", 0.0713, 0.3499, 0.7859], ["O", 0.39, 0.7492, 0.8478], ["O", 0.6686, 0.2038, 0.7992], ["O", 0.964, 0.8394, 0.8314], ["O", 0.9433, 0.9621, 0.6178], ["O", 0.3503, 0.6475, 0.665], ["Sr", 0.4676, 0.1691, 0.7652], ["O", 0.0712, 0.3594, 0.6699], ["Hf", 0.6234, 0.5241, 0.8208], ["O", 0.8979, 0.0611, 0.6727], ["Sr", 0.2456, 0.199, 0.8649], ["O", 0.5708, 0.9079, 0.8118], ["O", 0.2946, 0.3811, 0.7443], ["O", 0.6598, 0.7826, 0.6624], ["O", 0.7336, 0.6238, 0.857], ["Sr", 0.543, 0.8642, 0.6948], ["Hf", 0.4936, 0.6504, 0.6392], ["O", 0.9735, 0.8516, 0.7632], ["Hf", 0.8624, 0.8268, 0.7966], ["O", 0.6679, 0.1762, 0.8594], ["Sr", 0.6542, 0.5894, 0.6957], ["O", 0.9439, 0.4505, 0.8424], ["O", 0.0304, 0.1527, 0.9721], ["Hf", 0.3652, 0.8751, 0.8153], ["N", 0.6669, 0.4766, 0.9132], ["Hf", 0.2439, 0.9503, 0.707], ["O", 0.0179, 0.5195, 0.6146], ["O", 0.9976, 0.7128, 0.8768], ["O", 0.9014, 0.6894, 0.6997], ["Hf", 0.5455, 0.387, 0.6363], ["O", 0.847, 0.6819, 0.9614], ["O", 0.4689, 0.5405, 0.8453], ["Hf", 0.1779, 0.4598, 0.7543], ["Hf", 0.969, 0.6484, 0.837], ["Hf", 0.5776, 0.7686, 0.8371], ["N", 0.3689, 0.0308, 0.8365], ["Hf", 0.3954, 0.9921, 0.9414], ["O", 0.02, 0.4899, 0.7383], ["Sr", 0.8967, 0.9053, 0.7175], ["O", 0.5164, 0.5221, 0.611], ["O", 0.347, 0.2041, 0.6178], ["N", 0.8457, 0.3207, 0.9054], ["N", 0.745, 0.897, 0.8605], ["O", 0.7385, 0.5272, 0.6463], ["Hf", 0.9196, 0.2181, 0.6967], ["O", 0.6244, 0.2878, 0.6112], ["Hf", 0.7605, 0.9812, 0.6393], ["Hf", 0.6223, 0.2147, 0.6983], ["O", 0.3405, 0.1559, 0.9609], ["Sr", 0.5447, 0.7982, 0.7664], ["O", 0.5056, 0.3324, 0.8048], ["Sr", 0.6377, 0.9101, 0.9047], ["O", 0.5493, 0.0204, 0.9651], ["O", 0.5284, 0.2501, 0.6665], ["O", 0.6516, 0.3331, 0.9634], ["Sr", 0.2551, 0.8176, 0.8771], ["O", 0.8317, 0.8121, 0.9131], ["N", 0.4985, 0.1576, 0.9152], ["O", 0.0738, 0.0022, 0.8877], ["O", 0.1697, 0.7529, 0.7172], ["O", 0.8909, 0.0128, 0.7942], ["N", 0.4976, 0.5025, 0.9588], ["Sr", 0.3191, 0.5657, 0.9254], ["O", 0.0723, 0.6151, 0.6648], ["Sr", 0.945, 0.5868, 0.925], ["O", 0.5708, 0.3132, 0.7245], ["Sr", 0.327, 0.2867, 0.7045], ["O", 0.3786, 0.3629, 0.9043], ["Hf", 0.551, 0.2029, 0.8307], ["O", 0.1854, 0.8618, 0.6158], ["O", 0.1801, 0.0097, 0.6751], ["Sr", 0.2157, 0.5173, 0.8244], ["Sr", 0.3971, 0.0279, 0.6401], ["O", 0.6354, 0.0418, 0.656], ["O", 0.5581, 0.3474, 0.8596], ["O", 0.7221, 0.1145, 0.7138], ["O", 0.006, 0.4712, 0.9618], ["Hf", 0.4936, 0.3317, 0.9384], ["Hf", 0.8945, 0.8416, 0.8728], ["O", 0.3375, 0.6572, 0.6142], ["Sr", 0.9746, 0.7522, 0.6428], ["O", 0.4401, 0.0175, 0.7001], ["Hf", 0.6585, 0.29, 0.8912], ["O", 0.6284, 0.8261, 0.6124], ["O", 0.1457, 0.5575, 0.8945], ["O", 0.8206, 0.5733, 0.8053], ["O", 0.8347, 0.365, 0.691], ["O", 0.2967, 0.6279, 0.7746], ["N", 0.6459, 0.6987, 0.8023], ["O", 0.2459, 0.0725, 0.736], ["Hf", 0.9997, 0.3911, 0.8766], ["O", 0.8325, 0.1502, 0.614], ["Sr", 0.0519, 0.9832, 0.9366], ["Sr", 0.8194, 0.3422, 0.6394], ["Sr", 0.8042, 0.2435, 0.9514], ["O", 0.3905, 0.8408, 0.9188], ["O", 0.6774, 0.8264, 0.9599]]}, "structure_after_r2scan": {"lattice_angstrom": [[9.567, 5.524, 0.0], [-9.567, 5.524, 0.0], [0.0, 0.0, 48.686]], "sites_fractional": [["Ga", 0.0059, 0.5016, 0.578], ["Ga", 0.1732, 0.8358, 0.5798], ["Ga", 0.9881, 0.9881, 0.5795], ["Ga", 0.1674, 0.3388, 0.579], ["Ga", 0.3321, 0.6638, 0.5779], ["Ga", 0.3363, 0.1739, 0.5802], ["Ga", 0.4974, 0.4993, 0.5743], ["Ga", 0.6634, 0.8313, 0.5752], ["Ga", 0.5027, 0.0021, 0.5689], ["Ga", 0.6595, 0.3228, 0.576], ["Ga", 0.8296, 0.6605, 0.5711], ["Ga", 0.8383, 0.1635, 0.5766], ["N", 0.1691, 0.6696, 0.5638], ["N", 0.3358, 0.0065, 0.564], ["N", 0.1614, 0.1625, 0.5666], ["N", 0.332, 0.4999, 0.5625], ["N", 0.4959, 0.8308, 0.5624], ["N", 0.4987, 0.3329, 0.5625], ["N", 0.6667, 0.6663, 0.5621], ["N", 0.831, 0.9948, 0.5625], ["N", 0.6729, 0.165, 0.5616], ["N", 0.8314, 0.4933, 0.5643], ["N", 0.0005, 0.8287, 0.5643], ["N", 0.0007, 0.3339, 0.5634], ["Ga", 0.1673, 0.6674, 0.524], ["Ga", 0.3314, 0.0013, 0.5232], ["Ga", 0.1658, 0.1667, 0.5252], ["Ga", 0.3318, 0.4994, 0.5231], ["Ga", 0.4987, 0.8309, 0.5223], ["Ga", 0.4988, 0.3324, 0.5231], ["Ga", 0.6659, 0.6666, 0.5221], ["Ga", 0.8339, 1.0, 0.5232], ["Ga", 0.6696, 0.1678, 0.522], ["Ga", 0.8338, 0.4978, 0.5231], ["Ga", 0.0018, 0.8348, 0.5235], ["Ga", 0.0009, 0.3337, 0.5237], ["N", 0.0, 0.5, 0.5098], ["N", 0.1667, 0.8333, 0.5098], ["N", 0.0, 0.0, 0.5098], ["N", 0.1667, 0.3333, 0.5098], ["N", 0.3333, 0.6667, 0.5098], ["N", 0.3333, 0.1667, 0.5098], ["N", 0.5, 0.5, 0.5098], ["N", 0.6667, 0.8333, 0.5098], ["N", 0.5, 0.0, 0.5098], ["N", 0.6667, 0.3333, 0.5098], ["N", 0.8333, 0.6667, 0.5098], ["N", 0.8333, 0.1667, 0.5098], ["Ga", 0.0, 0.5, 0.4696], ["Ga", 0.1667, 0.8333, 0.4696], ["Ga", 0.0, 0.0, 0.4696], ["Ga", 0.1667, 0.3333, 0.4696], ["Ga", 0.3333, 0.6667, 0.4696], ["Ga", 0.3333, 0.1667, 0.4696], ["Ga", 0.5, 0.5, 0.4696], ["Ga", 0.6667, 0.8333, 0.4696], ["Ga", 0.5, 0.0, 0.4696], ["Ga", 0.6667, 0.3333, 0.4696], ["Ga", 0.8333, 0.6667, 0.4696], ["Ga", 0.8333, 0.1667, 0.4696], ["N", 0.1667, 0.6667, 0.4565], ["N", 0.3333, 1.0, 0.4565], ["N", 0.1667, 0.1667, 0.4565], ["N", 0.3333, 0.5, 0.4565], ["N", 0.5, 0.8333, 0.4565], ["N", 0.5, 0.3333, 0.4565], ["N", 0.6667, 0.6667, 0.4565], ["N", 0.8333, 1.0, 0.4565], ["N", 0.6667, 0.1667, 0.4565], ["N", 0.8333, 0.5, 0.4565], ["N", 0.0, 0.8333, 0.4565], ["N", 1.0, 0.3333, 0.4565], ["Ga", 0.1667, 0.6667, 0.4163], ["Ga", 0.3333, 1.0, 0.4163], ["Ga", 0.1667, 0.1667, 0.4163], ["Ga", 0.3333, 0.5, 0.4163], ["Ga", 0.5, 0.8333, 0.4163], ["Ga", 0.5, 0.3333, 0.4163], ["Ga", 0.6667, 0.6667, 0.4163], ["Ga", 0.8333, 1.0, 0.4163], ["Ga", 0.6667, 0.1667, 0.4163], ["Ga", 0.8333, 0.5, 0.4163], ["Ga", 0.0, 0.8333, 0.4163], ["Ga", 1.0, 0.3333, 0.4163], ["N", 0.0, 0.5, 0.4031], ["N", 0.1667, 0.8333, 0.4031], ["N", 0.0, 0.0, 0.4031], ["N", 0.1667, 0.3333, 0.4031], ["N", 0.3333, 0.6667, 0.4031], ["N", 0.3333, 0.1667, 0.4031], ["N", 0.5, 0.5, 0.4031], ["N", 0.6667, 0.8333, 0.4031], ["N", 0.5, 0.0, 0.4031], ["N", 0.6667, 0.3333, 0.4031], ["N", 0.8333, 0.6667, 0.4031], ["N", 0.8333, 0.1667, 0.4031], ["Ga", 0.0, 0.5, 0.3629], ["Ga", 0.1667, 0.8333, 0.3629], ["Ga", 0.0, 0.0, 0.3629], ["Ga", 0.1667, 0.3333, 0.3629], ["Ga", 0.3333, 0.6667, 0.3629], ["Ga", 0.3333, 0.1667, 0.3629], ["Ga", 0.5, 0.5, 0.3629], ["Ga", 0.6667, 0.8333, 0.3629], ["Ga", 0.5, 0.0, 0.3629], ["Ga", 0.6667, 0.3333, 0.3629], ["Ga", 0.8333, 0.6667, 0.3629], ["Ga", 0.8333, 0.1667, 0.3629], ["N", 0.1667, 0.6667, 0.3498], ["N", 0.3333, 1.0, 0.3498], ["N", 0.1667, 0.1667, 0.3498], ["N", 0.3333, 0.5, 0.3498], ["N", 0.5, 0.8333, 0.3498], ["N", 0.5, 0.3333, 0.3498], ["N", 0.6667, 0.6667, 0.3498], ["N", 0.8333, 1.0, 0.3498], ["N", 0.6667, 0.1667, 0.3498], ["N", 0.8333, 0.5, 0.3498], ["N", 0.0, 0.8333, 0.3498], ["N", 1.0, 0.3333, 0.3498], ["H", 0.3333, 1.0, 0.3288], ["H", 0.1667, 0.1667, 0.3288], ["H", 0.3333, 0.5, 0.3288], ["H", 0.5, 0.8333, 0.3288], ["H", 0.6667, 0.6667, 0.3288], ["H", 0.6667, 0.1667, 0.3288], ["H", 0.8333, 0.5, 0.3288], ["H", 0.0, 0.8333, 0.3288], ["H", 1.0, 0.3333, 0.3288], ["Ga", 0.9999, 0.5006, 0.9974], ["Ga", 0.1685, 0.8426, 0.9962], ["Ga", 0.0032, 0.0185, 0.0012], ["Ga", 0.1474, 0.3084, 0.9985], ["Ga", 0.3292, 0.6636, 0.0062], ["Ga", 0.3388, 0.1681, 0.9988], ["Ga", 0.4985, 0.5006, 0.9963], ["Ga", 0.6669, 0.8293, 0.9976], ["Ga", 0.5067, 0.0023, 0.0013], ["Ga", 0.6653, 0.3421, 0.9997], ["Ga", 0.8346, 0.6696, 0.9985], ["Ga", 0.8352, 0.1648, 0.0094], ["N", 0.1647, 0.6721, 0.0117], ["N", 0.3376, 0.0004, 0.0126], ["N", 0.1772, 0.1676, 0.0152], ["N", 0.3215, 0.4902, 0.0108], ["N", 0.5009, 0.83, 0.0129], ["N", 0.4983, 0.3365, 0.0133], ["N", 0.6652, 0.6653, 0.0128], ["N", 0.8274, 0.9941, 0.0148], ["N", 0.6701, 0.1724, 0.0141], ["N", 0.8375, 0.5047, 0.0128], ["N", 0.0026, 0.8438, 0.011], ["N", 0.001, 0.3351, 0.0143], ["Ga", 0.1643, 0.668, 0.0529], ["Ga", 0.3326, 0.0002, 0.0526], ["Ga", 0.1691, 0.1671, 0.0541], ["Ga", 0.3325, 0.4961, 0.0526], ["Ga", 0.5021, 0.8341, 0.0536], ["Ga", 0.4991, 0.3338, 0.0527], ["Ga", 0.6665, 0.6656, 0.0523], ["Ga", 0.8323, 0.9962, 0.0546], ["Ga", 0.6651, 0.1684, 0.0543], ["Ga", 0.8337, 0.5009, 0.0525], ["Ga", 0.0004, 0.8343, 0.0519], ["Ga", 0.0031, 0.3367, 0.0542], ["N", 0.0, 0.5, 0.0665], ["N", 0.1667, 0.8333, 0.0665], ["N", 0.0, 0.0, 0.0665], ["N", 0.1667, 0.3333, 0.0665], ["N", 0.3333, 0.6667, 0.0665], ["N", 0.3333, 0.1667, 0.0665], ["N", 0.5, 0.5, 0.0665], ["N", 0.6667, 0.8333, 0.0665], ["N", 0.5, 0.0, 0.0665], ["N", 0.6667, 0.3333, 0.0665], ["N", 0.8333, 0.6667, 0.0665], ["N", 0.8333, 0.1667, 0.0665], ["Ga", 0.0, 0.5, 0.1067], ["Ga", 0.1667, 0.8333, 0.1067], ["Ga", 0.0, 0.0, 0.1067], ["Ga", 0.1667, 0.3333, 0.1067], ["Ga", 0.3333, 0.6667, 0.1067], ["Ga", 0.3333, 0.1667, 0.1067], ["Ga", 0.5, 0.5, 0.1067], ["Ga", 0.6667, 0.8333, 0.1067], ["Ga", 0.5, 0.0, 0.1067], ["Ga", 0.6667, 0.3333, 0.1067], ["Ga", 0.8333, 0.6667, 0.1067], ["Ga", 0.8333, 0.1667, 0.1067], ["N", 0.1667, 0.6667, 0.1198], ["N", 0.3333, 1.0, 0.1198], ["N", 0.1667, 0.1667, 0.1198], ["N", 0.3333, 0.5, 0.1198], ["N", 0.5, 0.8333, 0.1198], ["N", 0.5, 0.3333, 0.1198], ["N", 0.6667, 0.6667, 0.1198], ["N", 0.8333, 1.0, 0.1198], ["N", 0.6667, 0.1667, 0.1198], ["N", 0.8333, 0.5, 0.1198], ["N", 0.0, 0.8333, 0.1198], ["N", 1.0, 0.3333, 0.1198], ["Ga", 0.1667, 0.6667, 0.16], ["Ga", 0.3333, 1.0, 0.16], ["Ga", 0.1667, 0.1667, 0.16], ["Ga", 0.3333, 0.5, 0.16], ["Ga", 0.5, 0.8333, 0.16], ["Ga", 0.5, 0.3333, 0.16], ["Ga", 0.6667, 0.6667, 0.16], ["Ga", 0.8333, 1.0, 0.16], ["Ga", 0.6667, 0.1667, 0.16], ["Ga", 0.8333, 0.5, 0.16], ["Ga", 0.0, 0.8333, 0.16], ["Ga", 1.0, 0.3333, 0.16], ["N", 0.0, 0.5, 0.1732], ["N", 0.1667, 0.8333, 0.1732], ["N", 0.0, 0.0, 0.1732], ["N", 0.1667, 0.3333, 0.1732], ["N", 0.3333, 0.6667, 0.1732], ["N", 0.3333, 0.1667, 0.1732], ["N", 0.5, 0.5, 0.1732], ["N", 0.6667, 0.8333, 0.1732], ["N", 0.5, 0.0, 0.1732], ["N", 0.6667, 0.3333, 0.1732], ["N", 0.8333, 0.6667, 0.1732], ["N", 0.8333, 0.1667, 0.1732], ["Ga", 0.0, 0.5, 0.2134], ["Ga", 0.1667, 0.8333, 0.2134], ["Ga", 0.0, 0.0, 0.2134], ["Ga", 0.1667, 0.3333, 0.2134], ["Ga", 0.3333, 0.6667, 0.2134], ["Ga", 0.3333, 0.1667, 0.2134], ["Ga", 0.5, 0.5, 0.2134], ["Ga", 0.6667, 0.8333, 0.2134], ["Ga", 0.5, 0.0, 0.2134], ["Ga", 0.6667, 0.3333, 0.2134], ["Ga", 0.8333, 0.6667, 0.2134], ["Ga", 0.8333, 0.1667, 0.2134], ["N", 0.1667, 0.6667, 0.2265], ["N", 0.3333, 1.0, 0.2265], ["N", 0.1667, 0.1667, 0.2265], ["N", 0.3333, 0.5, 0.2265], ["N", 0.5, 0.8333, 0.2265], ["N", 0.5, 0.3333, 0.2265], ["N", 0.6667, 0.6667, 0.2265], ["N", 0.8333, 1.0, 0.2265], ["N", 0.6667, 0.1667, 0.2265], ["N", 0.8333, 0.5, 0.2265], ["N", 0.0, 0.8333, 0.2265], ["N", 1.0, 0.3333, 0.2265], ["H", 0.3333, 1.0, 0.2475], ["H", 0.1667, 0.1667, 0.2475], ["H", 0.3333, 0.5, 0.2475], ["H", 0.5, 0.8333, 0.2475], ["H", 0.6667, 0.6667, 0.2475], ["H", 0.6667, 0.1667, 0.2475], ["H", 0.8333, 0.5, 0.2475], ["H", 0.0, 0.8333, 0.2475], ["H", 1.0, 0.3333, 0.2475], ["Hf", 0.1745, 0.5196, 0.6423], ["Sr", 0.1258, 0.1537, 0.6387], ["Sr", 0.817, 0.1221, 0.828], ["O", 0.0319, 0.1763, 0.7221], ["Hf", 0.6843, 0.677, 0.9387], ["O", 0.6568, 0.7714, 0.7254], ["Sr", 0.1327, 0.7708, 0.7659], ["Hf", 0.5564, 0.5186, 0.8823], ["Hf", 0.9965, 0.5834, 0.7023], ["Sr", 0.8641, 0.4007, 0.7803], ["O", 0.1861, 0.8701, 0.9585], ["O", 0.3749, 0.9285, 0.774], ["O", 0.1726, 0.367, 0.616], ["O", 0.4806, 0.4692, 0.6644], ["O", 0.5557, 0.6746, 0.9054], ["N", 0.1571, 0.72, 0.819], ["Sr", 0.1005, 0.1503, 0.7667], ["O", 0.0772, 0.2873, 0.858], ["O", 0.0856, 0.3622, 0.7852], ["O", 0.4046, 0.7675, 0.8496], ["O", 0.6733, 0.2092, 0.7998], ["O", 0.9704, 0.8437, 0.8308], ["O", 0.9404, 0.9479, 0.6161], ["O", 0.3535, 0.631, 0.6661], ["Sr", 0.4729, 0.178, 0.7663], ["O", 0.0934, 0.345, 0.6697], ["Hf", 0.6289, 0.5311, 0.8196], ["O", 0.9049, 0.0492, 0.6705], ["Sr", 0.248, 0.2036, 0.8646], ["O", 0.5782, 0.9173, 0.8115], ["O", 0.3123, 0.4291, 0.739], ["O", 0.6647, 0.7812, 0.6623], ["O", 0.7369, 0.6255, 0.8562], ["Sr", 0.5481, 0.8623, 0.6942], ["Hf", 0.5013, 0.6438, 0.6403], ["O", 0.974, 0.8609, 0.762], ["Hf", 0.8683, 0.8354, 0.7963], ["O", 0.6549, 0.1637, 0.8605], ["Sr", 0.6221, 0.5531, 0.7077], ["O", 0.9374, 0.4466, 0.8418], ["O", 0.0267, 0.1537, 0.9723], ["Hf", 0.3701, 0.8771, 0.8136], ["N", 0.6645, 0.4781, 0.9127], ["Hf", 0.2654, 0.9891, 0.7079], ["O", 0.0211, 0.5146, 0.6152], ["O", 0.9975, 0.7106, 0.8759], ["O", 0.8676, 0.6522, 0.6974], ["Hf", 0.5534, 0.3832, 0.6356], ["O", 0.8426, 0.6799, 0.9614], ["O", 0.473, 0.5477, 0.8442], ["Hf", 0.2027, 0.4956, 0.7575], ["Hf", 0.9708, 0.6478, 0.836], ["Hf", 0.5838, 0.7759, 0.8359], ["N", 0.368, 0.0352, 0.8333], ["Hf", 0.3903, 0.9949, 0.9412], ["O", 0.0511, 0.5314, 0.7405], ["Sr", 0.8948, 0.8852, 0.7142], ["O", 0.5097, 0.512, 0.6113], ["O", 0.3552, 0.2068, 0.6176], ["N", 0.8431, 0.3221, 0.9049], ["N", 0.7513, 0.9016, 0.8592], ["O", 0.7524, 0.5226, 0.6329], ["Hf", 0.9262, 0.2051, 0.6944], ["O", 0.6126, 0.2568, 0.6108], ["Hf", 0.7631, 0.9692, 0.6383], ["Hf", 0.6468, 0.2231, 0.7014], ["O", 0.3385, 0.1592, 0.9607], ["Sr", 0.5667, 0.8223, 0.7663], ["O", 0.5109, 0.3394, 0.8044], ["Sr", 0.6158, 0.9268, 0.8973], ["O", 0.5434, 0.0176, 0.9646], ["O", 0.5801, 0.2726, 0.6671], ["O", 0.6497, 0.334, 0.963], ["Sr", 0.2519, 0.8313, 0.875], ["O", 0.8436, 0.8034, 0.9125], ["N", 0.496, 0.1596, 0.9151], ["O", 0.08, 0.0019, 0.887], ["O", 0.1459, 0.7875, 0.7147], ["O", 0.8906, 0.019, 0.7934], ["N", 0.4962, 0.5089, 0.9583], ["Sr", 0.3208, 0.575, 0.923], ["O", 0.0783, 0.6059, 0.666], ["Sr", 0.9403, 0.5911, 0.9239], ["O", 0.6308, 0.3314, 0.7308], ["Sr", 0.27, 0.3047, 0.6988], ["O", 0.3802, 0.3714, 0.9039], ["Hf", 0.552, 0.2062, 0.8306], ["O", 0.1938, 0.866, 0.616], ["O", 0.2163, 0.0555, 0.6754], ["Sr", 0.2254, 0.5272, 0.8275], ["Sr", 0.4108, 0.0349, 0.6413], ["O", 0.6365, 0.0286, 0.6542], ["O", 0.5549, 0.3483, 0.8598], ["O", 0.7335, 0.1048, 0.7125], ["O", 0.0051, 0.4718, 0.9614], ["Hf", 0.4911, 0.338, 0.9376], ["Hf", 0.8981, 0.8424, 0.8717], ["O", 0.3404, 0.6541, 0.6152], ["Sr", 0.9723, 0.7299, 0.6408], ["O", 0.4577, 0.0322, 0.7019], ["Hf", 0.655, 0.2909, 0.8909], ["O", 0.63, 0.815, 0.6118], ["O", 0.1495, 0.5575, 0.8912], ["O", 0.8256, 0.58, 0.8038], ["O", 0.8611, 0.3619, 0.6923], ["O", 0.3262, 0.6481, 0.7808], ["N", 0.6535, 0.7065, 0.8011], ["O", 0.2653, 0.1108, 0.7363], ["Hf", 0.9963, 0.39, 0.8758], ["O", 0.8398, 0.1452, 0.6136], ["Sr", 0.05, 0.9861, 0.9354], ["Sr", 0.8148, 0.3285, 0.6392], ["Sr", 0.8011, 0.2419, 0.9502], ["O", 0.3789, 0.8439, 0.9179], ["O", 0.6894, 0.8359, 0.9606]]}, "definitions": "The barrier for holes is the channel's valence edge less the insulator's, and that for electrons is the insulator's conduction edge less the channel's. By our own rule, the glass's valence edge passes over one filled level for every 20 anions, which in oxides usually puts it 0.2 to 0.7 eV under the highest, and with nitrogen can put it further. Its conduction edge passes over up to as many empty levels that are spread over fewer than ten atoms.", "run_times": ["r²SCAN and HSE06 on the channel's crystal (4 atoms): 11 s on 16 vCPUs (Intel Xeon).", "melt, quench and vibrations of the glass with PET-MAD, 6 runs (102 atoms): 2,044 to 2,172 s each on 4 vCPUs (AMD EPYC).", "r²SCAN relaxation of the glass in the DFT code, 6 runs (102 atoms): 205 to 390 s each on 16 vCPUs (AMD EPYC, Intel Xeon).", "levels of the glass in the DFT code, once with HSE06 and twice with dielectric-dependent PBE0, 6 runs (102 atoms): 421 to 715 s each on 16 vCPUs (AMD EPYC).", "melt and quench of the insulator on the channel with PET-MAD, 10 runs (283 atoms): 630 to 1,562 s each on 16 vCPUs (AMD EPYC).", "r²SCAN relaxation of the stack in the DFT code, 10 runs (373 atoms): 557 to 1,647 s each on 16 vCPUs (Intel Xeon)."]}